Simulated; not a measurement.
{"formula": "(NH4)2AlB5O10·4H2O", "space_group": "C222_1", "property": "orbital make-up of the electronic states", "method": {"name": "r²SCAN, with Löwdin's projections of the states", "program": "our DFT code", "known_error": "In our tests on 61 crystals, our DFT code and VASP agreed within 0.05 eV on a centre and 1 point on a share nine times in ten, but another choice of orbitals often changes a share by 10 to 60% of itself, and typically moves a centre by 0.1 eV, or by 0.3 for an early metal's d and 0.7 for a metal's p."}, "notes": ["Our DFT code projects the states on free atoms' orbitals, made orthogonal by Löwdin's method, and our own script averages over energy, so counts and shares are approximate.", "A shell's centre is the mean energy of the middle 80% of its filled states, over all its element's atoms, and its marks are the means around their 10% and 90% points. Its count includes its share of the bonds, so a formally empty shell has one too.", "What a shell has below the lowest energy that is counted, as in the 2s bands of N, O and F, is left out, so its count can be short.", "Energies are from the valence-band top, and states are counted down to −12 eV. A shell may have gaps between its marks, so its centre is a mean and needn't be a level. Weight in a distant band can pull a mark far out, and the centre too.", "The shares of the highest filled and the lowest empty state are means over any states that are degenerate with them. Those within 0.3 eV can differ, since a flatter band nearby can outweigh that state.", "The remaining notes are on the crystal's structure and ground state.", "The gap in r²SCAN is typically 20 to 30% too narrow, by our tests."], "caution": "Some of these results are doubtful; see the notes after them.", "values": {"filled_shells": {"N 2p": {"electrons_per_atom": 4.2, "centre_eV": -6.54, "lower_mark_eV": -6.9, "upper_mark_eV": -4.2}, "H 1s": {"electrons_per_atom": 0.4, "centre_eV": -6.51, "lower_mark_eV": -7.0, "upper_mark_eV": -4.6}, "Al 3p": {"electrons_per_atom": 0.7, "centre_eV": -3.5, "lower_mark_eV": -5.9, "upper_mark_eV": -1.1}, "B 2p": {"electrons_per_atom": 1.1, "centre_eV": -4.47, "lower_mark_eV": -7.0, "upper_mark_eV": -1.9}, "O 2p": {"electrons_per_atom": 5.0, "centre_eV": -2.73, "lower_mark_eV": -6.8, "upper_mark_eV": -0.5}}, "shares_within_0.3_eV_of_the_valence_band_top_percent": {"O 2p": 97, "B 2p": 1, "the rest": 1}, "shares_within_0.3_eV_of_the_conduction_band_bottom_percent": {"H 1s": 42, "O 2p": 3, "B 2p": 1, "Al 3p": 1, "the rest": 53}, "shares_of_the_highest_filled_state_percent": {"O 2p": 99, "the rest": 1}, "shares_of_the_lowest_empty_state_percent": {"H 1s": 44, "O 2p": 2, "the rest": 54}}, "structure": {"cell": {"a": 8.756, "b": 10.743, "c": 14.362}, "sites": [["N", "8c", 0.1194, 0.2426, 0.1491], ["H", "8c", 0.0387, 0.3101, 0.1647], ["H", "8c", 0.0216, 0.4322, 0.5157], ["H", "8c", 0.0645, 0.0162, 0.7131], ["H", "8c", 0.098, 0.1649, 0.1895], ["H", "8c", 0.1047, 0.2167, 0.0809], ["H", "8c", 0.1387, 0.4743, 0.2829], ["H", "8c", 0.1487, 0.4339, 0.3849], ["H", "8c", 0.2281, 0.2749, 0.1613], ["Al", "4a", 0.8721, 0, 0], ["B", "4b", 0, 0.7054, 0.25], ["B", "8c", 0.0138, 0.2145, 0.9135], ["B", "8c", 0.1729, 0.3906, 0.869], ["O", "4a", 0.4091, 0, 0], ["O", "4b", 0, 0.0384, 0.25], ["O", "8c", -0.0154, 0.1317, 0.9811], ["O", "8c", 0.0509, 0.2143, 0.6729], ["O", "8c", 0.1126, 0.312, 0.9377], ["O", "8c", 0.1277, 0.3758, 0.7789], ["O", "8c", 0.1393, 0.4, 0.3223], ["O", "8c", 0.2305, 0.0194, 0.3959]], "relaxed_in": "r²SCAN", "starting_structure": "a calculated one from the Open Quantum Materials Database"}, "ground_state": {"method": "r²SCAN", "program": "our DFT code", "energy_above_hull_meV_per_atom": 11, "magnetic_order": "none"}, "notes_on_the_results": {"notes": ["The rest of the states lies in shells that aren't named, such as most elements' outer s, or in no orbital, as between the atoms. At the conduction-band bottom it is so large that the named shells are a poor description."]}, "run_times": {"this_property": ["Our DFT code, r²SCAN single point with density of states (76 atoms, 48 k-points, 256-point k-mesh for the density of states): 4.8 min on 16 vCPUs (Intel Xeon)."]}}